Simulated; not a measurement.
{"formula": "Na3Ce2USe6", "space_group": "C2/m", "property": "magnetic ordering temperature, exchange couplings and magnons", "method": {"name": "r²SCAN+rVV10 fit to collinear orders' energies, with a classical Monte Carlo", "program": "The DFT code and UppASD 6.0.2", "known_error": "Our tests had too few crystals with such spins to give its error."}, "notes": ["These values belong to the calculated collinear order, which may well not be the real one, and another order would have others.", "The Curie–Weiss temperature is much rougher than an ordering temperature, and can have the wrong sign where couplings compete.", "The remaining notes are on the crystal's structure and ground state.", "r²SCAN leaves the 4f electron of trivalent Ce at the Fermi level, which can make an insulator a metal. A partly filled 4f shell has several states in r²SCAN, and a calculation can end in one that is up to 0.1 eV per atom above the lowest.", "A partly filled 5f shell has several states in r²SCAN, and a calculation can end in one that is up to 0.1 eV per atom above the lowest, with another gap and another ranking of the magnetic orders.", "The ground state's moments on uranium are the spins alone, without the orbital moments that spin–orbit coupling brings. The real moments on uranium, and their order, may be quite different, or they may vanish.", "r²SCAN puts the filled 5f levels of uranium too high and the empty ones too low, so the real gap may be much wider than r²SCAN's.", "With spin–orbit coupling a gap in r²SCAN+rVV10 is usually too narrow, so it needn't be nearer the real one than the gap without.", "r²SCAN+rVV10 can choose the wrong magnetic order, or give one to a crystal that really has none."], "caution": "Some of these results are doubtful; see the notes after them.", "structure": {"cell": {"a": 7.404, "b": 12.824, "c": 7.296, "beta": 109.77}, "sites": [["Na", "2a", 0, 0, 0], ["Na", "4g", 0, 0.3325, 0], ["Ce", "4h", 0, 0.1666, 0.5], ["U", "2d", 0, 0.5, 0.5], ["Se", "4i", 0.2499, 0, 0.7403], ["Se", "8j", 0.2453, 0.3349, 0.7405]], "relaxed_in": "r²SCAN+rVV10", "starting_structure": "a calculated one from the Alexandria database"}, "values": {"curie_temperature_K": null}, "ground_state": {"method": "r²SCAN+rVV10", "program": "dft", "energy_above_hull_meV_per_atom": 1, "magnetic_order": "ferromagnetic", "kind_of_order_is_decided_in_this_method": false}, "notes_on_the_results": {"notes": ["Those differ slightly, which adds to the error of any difference between the runs, and can by itself fail a check.", "The fit is too poor for any of the figures below to be given as a value. Such a misfit comes from couplings of more than two spins, from orbitals that are filled differently in different orders, or from longer couplings than could be fitted.", "The couplings are from the energies of collinear orders, with the relaxed crystal held. 32 runs were made, in cells of up to 24 atoms, of which 2 are left out, for moments that changed their sizes or directions. The k-meshes have 30 to 64 points.", "They are fitted to E = −Σ J e·e over pairs of unit vectors, so a positive J favours parallel spins. There are 7 couplings, out to 7.3 Å, which take in those of longer bonds. Of the couplings, 6 are too small to tell from none, and taken as none. The fit has no separate term for one bond within that reach, at 7.30 Å, so its coupling is either missing or taken in by others. The fit misses the energies by 13 meV per spin, where those energies span 68 meV per spin. The spins are Ce 1.0 and U 3.0 μB, by the orders' net moments. Spin–orbit coupling is left out, and the functional describes the f moments of Ce and U badly, so what follows may be far from the truth.", "The chief couplings in meV, each with the first atom's number of such neighbours: Ce–U +4.91 (2 at 4.27 Å).", "All of one atom's couplings add up to: Ce +9.81, U +19.6 meV.", "In the model this order is stable against every small turn, so no spiral, canting or other order lies lower.", "In a classical Monte Carlo (UppASD) it orders at 1.8 K, against 54 K in mean field. Its couplings of over a twentieth of the strongest join the spins only into chains. The Monte Carlo's figure then rests on what little holds the order together, and on the shape of the sample that was simulated, so it isn't given as a value. Whether and where the real crystal orders would also depend on quantum fluctuations and on the anisotropy, which is left out. The Curie–Weiss temperature is +41 K for these classical spins.", "Magnons, by UppASD's linear spin-wave theory without anisotropy: their band is 33 meV wide, and some spins twist almost freely, at least in one direction, so no stiffness is given for the long waves.", "With the same couplings, quantum spins that all had one S would have mean-field and Curie–Weiss temperatures (S + 1)/S times as large as these classical ones. But the model's moments differ in size, and if the real spins do too, no such factor holds.", "The remaining notes are on the crystal's structure and ground state.", "The magnetic order is undecided, since the lowest states are too close to rank with confidence.", "The gap depends on the order: in r²SCAN+rVV10 and on the same k-points, another state, with opposed spins and no net moment, has a gap that is 0.13 eV wider."]}, "run_times": {"this_property": ["r²SCAN+rVV10 single point, 21 runs (spin-polarised): from 69 s (12 atoms, 4×4×4 k-mesh) to 50 min (24 atoms, 32 k-points) on 16 vCPUs (Intel Xeon), summing to 4.1 h.", "r²SCAN+rVV10 single point, 11 runs (24 atoms, 32 k-points, spin-polarised): 46 s to 4.9 min each on 16 vCPUs, summing to 25 min.", "r²SCAN+rVV10 single point, with its SCF unconverged (24 atoms, 32 k-points, spin-polarised): 19 min on 16 vCPUs (Intel Xeon).", "UppASD, classical Heisenberg Monte Carlo temperature scan with the model's ground state and spin waves (3 spins and 4 couplings per cell, supercells of some thousands of spins): 15 s on 16 vCPUs (Intel Xeon).", "Together these used 77 vCPU-hours."]}}